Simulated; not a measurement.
{"film": "amorphous In–Ga–Zn oxide (In:Ga:Zn = 1:2:1)", "defect": "an oxygen vacancy", "method": "Plane-wave PAW DFT in VASP 6.6.1, with the potentials In_d, Ga_d_GW, Zn, O and H, at 450 eV, in a periodic amorphous cell of about 72 metal atoms, made self-consistent at the one k-point (¼, ¼, ¼). Each run begins with a rough one in PBEsol, which in a charged cell gives a BRMIX warning, as it starts from neutral atoms. Every run is a single point at a structure that r²SCAN relaxed in our DFT code, in a cell that a learned potential had quenched. A defect's structure is a minimum from a search about one site. It needn't be the lowest there, nor its charge the stable one. The cell has one defect for about 100 O, and a uniform background cancels any charge. Its O are matched to the perfect film's by the least movement, which also names any vacant site, and a distance from the defect is from the nearest of that site and its H. r²SCAN and LAK are meta-GGAs, and HSE06 is a screened hybrid. A shift is a core electron's binding energy, as XPS sees it, less its element's mean in the perfect cell. An initial-state shift has no hole, and is that of the depth of r²SCAN's 1s level, for the metals too. A shift with the hole comes from the cost in total energy of taking an electron from one atom's O 1s, In 3d, Ga 2p or Zn 2p shell and out of the cell, while the valence electrons relax, without spin, and the atoms and the other core electrons are held. That cost less the 1s level's depth is set against its mean over eight O, or two atoms of that metal, drawn at random from the perfect cell, and the difference is added to the initial-state shift. A defect's cell is aligned with the perfect one on the levels of the half of the atoms that lie furthest from the defect. The atoms described are any hydroxyl's O, the nearest metal to any H on metal and, where electrons are trapped, the nearby metal or pair of metals whose spheres gain most s electrons in r²SCAN. Beside an H, those must also match the metals that hold the electrons in our DFT code. If that leaves no O or no metal, the most changed one is added, which is that within 4 Å whose 1s level the defect moves most, up or down. In, Ga and Zn count as bonded to O within 2.65, 2.35 and 2.5 Å, and to H within 2.45, 2.2 and 2.25, and H to O within 1.3.", "film's_making": "The film is modelled by 8 cubic, periodic and stoichiometric cells of 171 atoms, with no surface and no hydrogen of their own. A learned potential cooled each from a melt, at 10 K/ps from 1,900 to 700 K, at no pressure. r²SCAN relaxed the cells to zero pressure, though a cube keeps a shear stress of about 1 GPa, and aged them: it put a vacancy (neutral, and +2) or a proton at each O, or a hydride beside each metal atom, relaxed, undid that and relaxed again, and kept any form that was over 0.04 eV lower with no O–O or metal–metal bond. A wider search can still find lower ones. A sputtered or ALD film isn't made so, and its structure may differ.", "known_errors": "An initial-state shift can have the wrong sign beside a defect: in our first 450 or so defects, r²SCAN's hole added 0.4 to 1.0 eV at a hydroxyl, and took 0.3 to 1.0 eV from a metal with trapped electrons, 0.2 ± 0.1 from a hydride's metal and 0.1 ± 0.2 from an O beside a vacancy. Beside a charged defect that was alone, with no free carriers, the shifts would be roughly 0.2 eV higher for each positive charge and lower for each negative one, which can be 100% of them, and that isn't added. The few drawn atoms leave the zero of the shifts with a hole unsure by about 0.04 eV, or 8% of a shift of 0.5 eV. In five defects' cells, a cutoff of 600 eV or four k-points moved r²SCAN's shifts by at most 0.01 eV, or 2% of their mean size. Between gases, such shifts were within about 5% of those of PySCF with all electrons, though each metal had only two or three gases. No larger cell was tried, and no second code has repeated a film.", "lab_check": "Against hydroxyls' measured O 1s shifts in eight crystalline hydroxides and oxyhydroxides, r²SCAN's were 14% (0.16 eV) off on average, mostly too small, which passes our bar of 25%. LAK's and HSE06's were 12% off. In amorphous InGaZnO₄, ZnGa₂O₄ and ZnAl₂O₄, seven separations of O 1s from a metal's line, less the same in that metal's own oxide, were 92% (0.23 eV) off in r²SCAN, which misses that bar, though the sources themselves scatter by 0.1 to 0.3 eV. The shifts of metal–metal bonds in GaSe and InSe had the right sign and were 33% too small, but are too few for a test. No shift at a vacancy or a hydride was checked.", "series": "XPS shifts: oxygen vacancies in amorphous In–Ga–Zn oxide (In:Ga:Zn = 1:2:1)", "cell": {"name": "cell 7, site 73", "atoms_with_no_defect": "In18 Ga36 Zn18 O99", "side_Å": 12.81, "film's_density_g/cm³": 5.66}, "charge": "0", "metals_about_the_vacant_site_in_the_perfect_film": "InGa3", "atoms_within_4_Å_of_the_defect_or_described_below,_by_their_numbers_in_this_cell,_xyz_in_Å": "the vacant site: 0.00 0.00 0.00; Ga 52: -1.08 -0.65 0.65; In 8: 1.41 -1.39 -0.07; O 154: -1.88 0.73 -0.38; Ga 23: 1.48 1.76 0.38; Ga 32: -0.92 1.52 -1.85; O 153: 2.56 0.44 -0.40; O 106: 0.17 2.57 -0.70; O 141: 1.20 1.27 2.21; O 81: -1.32 -0.27 2.47; O 113: 0.06 0.38 -2.89; O 122: -1.99 -2.13 -0.20; O 137: -0.10 -2.50 -2.35; Ga 22: -0.75 -3.34 -0.82; O 127: 2.83 -1.35 1.62; Ga 34: -0.17 0.90 3.50; O 136: 0.68 -3.54 0.28; Ga 50: -0.75 -1.16 -3.43; Ga 51: -3.59 1.19 -0.94; O 152: 2.72 -2.14 -1.91", "atoms": [{"line": "O 1s of atom 136", "is": "the most changed O within 4 Å", "neighbours_(and_how_many_O_each_metal_has)": "Ga at 1.82 Å (4 O), Ga at 1.85 Å (4 O), In at 2.30 Å (4 O)", "from_the_defect_Å": 3.62, "in_the_perfect_film": "Ga at 1.82 Å (4 O), Ga at 1.88 Å (4 O), In at 2.15 Å (5 O)", "moved_from_there_Å": 0.29, "initial-state_shift_in_r²SCAN_eV": -0.04, "of_which_the_change_from_the_perfect_film_eV": -0.45, "shift_with_the_hole_eV": {"r²SCAN": -0.15, "LAK": -0.14, "HSE06": -0.16}}, {"line": "In 3d of atom 8", "is": "a metal with a share of the trapped electrons", "neighbours": "O at 2.18, 2.20, 2.30 and 2.38 Å; nearest metal Ga at 2.70 Å", "from_the_defect_Å": 1.98, "in_the_perfect_film": "O at 2.15, 2.15, 2.15, 2.20 and 2.22 Å; nearest metal Ga at 2.97 Å", "moved_from_there_Å": 0.3, "s_electrons_gained_in_r²SCAN": 0.14, "initial-state_shift_in_r²SCAN_eV": 0.4, "of_which_the_change_from_the_perfect_film_eV": -0.06, "shift_with_the_hole_eV": {"r²SCAN": -0.06, "LAK": -0.06, "HSE06": -0.1}}, {"line": "Ga 2p of atom 52", "is": "a metal with a share of the trapped electrons", "neighbours": "O at 1.88, 1.90 and 1.93 Å; nearest metal In at 2.70 Å", "from_the_defect_Å": 1.42, "in_the_perfect_film": "O at 1.83, 1.85, 1.90, 2.08 and 2.15 Å; nearest metal Ga at 2.92 Å", "moved_from_there_Å": 0.77, "s_electrons_gained_in_r²SCAN": 0.11, "initial-state_shift_in_r²SCAN_eV": 0.21, "of_which_the_change_from_the_perfect_film_eV": 0.0, "shift_with_the_hole_eV": {"r²SCAN": -0.23, "LAK": -0.29, "HSE06": -0.24}}], "other_atoms_within_4_Å": {"columns": "the atom (and its neighbours), its distance from the defect in Å, its initial-state shift in r²SCAN, and the change in that from the perfect film, in eV", "rows": ["O 154 (Ga3) 2.05 0.34 0.44", "Ga 23 (4 O, was 5 O) 2.33 0.21 0.04", "Ga 32 (5 O) 2.56 0.46 0.19", "O 153 (InGa2) 2.63 -0.16 0.09", "O 106 (InGa3) 2.67 0.58 0.18", "O 141 (Ga3) 2.82 0.52 0.20", "O 81 (In2Ga2) 2.82 -0.01 -0.07", "O 113 (InGa2) 2.91 0.21 0.10", "O 122 (Ga2Zn) 2.92 0.20 -0.25", "O 137 (Ga2Zn) 3.43 0.08 -0.36", "Ga 22 (4 O) 3.52 -0.04 -0.25", "O 127 (In2Ga2) 3.53 -0.41 0.01", "Ga 34 (5 O) 3.61 0.31 0.08", "Ga 50 (4 O) 3.70 -0.05 -0.10", "Ga 51 (4 O, was 5 O) 3.90 0.51 0.46", "O 152 (In2Zn2) 3.95 0.61 -0.21"]}, "initial-state_shifts_in_r²SCAN_of_the_cell's_98_O": {"mean_change_from_the_perfect_film_of_the_11_within_4_Å_eV": -0.03, "greatest_eV": {"here": 0.82, "at_the_same_sites_in_the_perfect_film": 0.83}, "number_over_+0.8_eV": {"here": 2, "at_the_same_sites_in_the_perfect_film": 3}}, "mean_seconds_for_one_hole_on_16_vCPUs,_with_the_last_two_starting_from_r²SCAN's_orbitals": {"the start in PBEsol": 279, "r²SCAN": 432, "LAK": 512, "HSE06": 2534}, "run_times": ["r²SCAN ground state, with core levels and field gradients, in VASP, 2 runs (170 to 171 atoms): 662 to 1,045 s each on 16 vCPUs (AMD EPYC).", "single points with a core hole in r²SCAN, then LAK, then HSE06, in VASP, 3 runs (170 atoms): 3,371 to 4,367 s each on 16 vCPUs (AMD EPYC, Intel Xeon).", "LAK ground state, with core levels and field gradients, in VASP (170 atoms): 731 s on 16 vCPUs (Intel Xeon).", "HSE06 ground state, with core levels and field gradients, in VASP (170 atoms): 2,745 s on 16 vCPUs (Intel Xeon)."]}